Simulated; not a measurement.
{"formula": "La2Rh2Sn3", "space_group": "C2/m", "property": "electric field gradients and quadrupole couplings", "method": {"name": "r²SCAN", "program": "dft", "known_error": "In our tests on 74 crystals, 83 quadrupole couplings of various elements lay typically 10% from the measured ones, and within 25% four times in five, though small ones can be far off."}, "notes": ["The gradients are for atoms at rest. Vzz is the tensor's principal value of largest size. A coupling is the size of eQVzz/h, for the isotope's tabulated quadrupole moment Q (Stone, IAEA, INDC(NDS)-0833, 2021). A site's number counts its element's sites in the structure's order.", "Spin–orbit coupling is left out, which can move the gradients at and beside Sn. In our tests it moved some heavy elements' by next to nothing, and Bi's in Bi₂Se₃ by over half."], "caution": "Some of these results are doubtful; see the notes after them.", "structure": {"cell": {"a": 10.875, "b": 4.46, "c": 7.485, "beta": 115}, "sites": [["La", "4i", 0.354, 0, 0.2105], ["Rh", "4i", 0.3637, 0, 0.7819], ["Sn", "2a", 0, 0, 0], ["Sn", "4i", 0.1302, 0, 0.4465]], "relaxed_in": "r²SCAN", "starting_structure": "a calculated one from the Alexandria database"}, "values": {"sites": {"La": {"Vzz_1e21_V_per_m2": -10.2, "asymmetry": 0.97, "isotope": "139La", "quadrupole_coupling_size_MHz": 50.8, "highest_NQR_line_MHz": 9.78}, "Rh": {"Vzz_1e21_V_per_m2": -4.28, "asymmetry": 0.66}, "Sn1": {"Vzz_1e21_V_per_m2": 20.1, "asymmetry": 0.08}, "Sn2": {"Vzz_1e21_V_per_m2": 14.0, "asymmetry": 0.0}}}, "ground_state": {"method": "r²SCAN", "program": "dft", "energy_above_hull_meV_per_atom": 105, "magnetic_order": "none"}, "notes_on_the_results": {"notes": ["At Rh, Sn1 and Sn2, a coarser mesh of k-points may change the gradient by up to a quarter, or by 0.04 × 10²¹ V/m² where it is small.", "Where the asymmetry is near 1, Vzz's sign and axis say little."]}, "run_times": {"this_property": ["r²SCAN single point with electric field gradients, 2 runs (7 atoms): 17 s (1,176 k-points) and 32 s (2,673 k-points) on 16 vCPUs (AMD EPYC)."]}}